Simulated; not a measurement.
{"formula": "K2UZrO6", "space_group": "Fm-3m", "property": "orbital make-up of the electronic states", "method": {"name": "r²SCAN, with Löwdin's projections of the states", "program": "our DFT code", "known_error": "In our tests on 61 crystals, our DFT code and VASP agreed within 0.05 eV on a centre and 1 point on a share nine times in ten, but another choice of orbitals often changes a share by 10 to 60% of itself, and typically moves a centre by 0.1 eV, or by 0.3 for an early metal's d and 0.7 for a metal's p."}, "notes": ["Our DFT code projects the states on free atoms' orbitals, made orthogonal by Löwdin's method, and our own script averages over energy, so counts and shares are approximate.", "A shell's centre is the mean energy of the middle 80% of its filled states, over all its element's atoms, and its marks are the means around their 10% and 90% points. Its count includes its share of the bonds, so a formally empty shell has one too.", "What a shell has below the lowest energy that is counted, as in the 2s bands of N, O and F, is left out, so its count can be short.", "Energies are from the valence-band top, and states are counted down to −12 eV, or −17 for K 3p. A shell may have gaps between its marks, so its centre is a mean and needn't be a level. Weight in a distant band can pull a mark far out, and the centre too.", "In reality the 5f states of U are much changed by spin–orbit coupling and by correlation, which are left out, so their figures are only a rough guide.", "The shares of the highest filled and the lowest empty state are means over any states that are degenerate with them. Those within 0.3 eV can differ, since a flatter band nearby can outweigh that state.", "The rest of the states lies in shells that aren't named, such as most elements' outer s, or in no orbital, as between the atoms. Most metals' empty p shells aren't projected on, so their neighbours' counts and shares take in part of that weight.", "The d shell of U is wide enough to take in part of the neighbours' states, so its weight in the filled states can be too high.", "The remaining notes are on the crystal's structure and ground state.", "Where empty 5f levels set the gap, that in r²SCAN can be far narrower than a hybrid functional's, and we haven't tested it against measurement.", "With spin–orbit coupling a gap in r²SCAN is usually too narrow, so it needn't be nearer the real one than the gap without."], "structure": {"cell": {"a": 8.379}, "sites": [["K", "8c", 0.25, 0.25, 0.25], ["U", "4a", 0, 0, 0], ["Zr", "4b", 0.5, 0.5, 0.5], ["O", "24e", 0.249, 0, 0]], "relaxed_in": "r²SCAN", "starting_structure": "a calculated one from the Alexandria database"}, "values": {"filled_shells": {"K 3p": {"electrons_per_atom": 6.0, "centre_eV": -11.42, "lower_mark_eV": -11.5, "upper_mark_eV": -11.4}, "U 6d": {"electrons_per_atom": 1.8, "centre_eV": -2.85, "lower_mark_eV": -4.4, "upper_mark_eV": -1.8}, "U 5f": {"electrons_per_atom": 2.4, "centre_eV": -1.75, "lower_mark_eV": -2.7, "upper_mark_eV": -0.8}, "Zr 4d": {"electrons_per_atom": 1.7, "centre_eV": -2.71, "lower_mark_eV": -3.9, "upper_mark_eV": -1.3}, "O 2p": {"electrons_per_atom": 4.8, "centre_eV": -1.75, "lower_mark_eV": -3.4, "upper_mark_eV": -0.3}}, "shares_within_0.3_eV_of_the_valence_band_top_percent": {"O 2p": 92, "U 5f": 3, "the rest": 5}, "shares_within_0.3_eV_of_the_conduction_band_bottom_percent": {"U 5f": 100}, "shares_of_the_highest_filled_state_percent": {"O 2p": 99, "the rest": 1}, "shares_of_the_lowest_empty_state_percent": {"U 5f": 100}}, "ground_state": {"method": "r²SCAN", "program": "our DFT code", "energy_above_hull_meV_per_atom": 0, "magnetic_order": "none"}, "notes_on_the_results": {"notes": ["The highest energy at which K 3p holds most of the states is −11.31 eV, and the next band begins 7.05 eV above that."]}, "run_times": {"this_property": ["Our DFT code, r²SCAN single point with density of states (10 atoms, 5×5×5 k-mesh, 12×12×12 k-mesh for the density of states): 4 s on 16 vCPUs (AMD EPYC)."]}}